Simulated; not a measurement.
{"formula": "Fe3BO6", "space_group": "Pnma", "property": "infrared spectrum", "method": {"name": "r²SCAN+U (U = 2.5 eV on Fe), from the harmonic vibrations at Γ and the Born charges, with those charges from Berry phases, and with the electronic permittivity in HSE06", "program": "dft", "known_error": "In our tests of r²SCAN on 200 measured infrared and Raman lines of 41 crystals, half of the frequencies were within 1.6% and nine in ten within 7%, soft ones worst, but no intensity was compared with a measurement; none of those tests was on a magnet."}, "notes": ["In our tests HSE06's electronic permittivity was 5% below the measured one in MnO, and 7 to 25% below PBEsol+U's in four oxides.", "By symmetry, the optical modes are 17Ag + 13B1g + 17B2g + 13B3g, seen in Raman spectra alone; 16B1u + 12B2u + 16B3u, seen in infrared spectra alone; and 13Au, seen in neither.", "Only a few kinds of bond are examined in naming a mode's motion, so it may also stretch others.", "The lines are at their harmonic, transverse frequencies. Stability away from Γ wasn't calculated. Intensities are areas, averaged over directions and for a mole of the formula as it's written. A relative one has the largest as 100, and is null where symmetry forbids the line. Brackets give the direction of the field that is absorbed. Only the main shares of the kinetic energy are given.", "The remaining notes are on the crystal's structure and ground state.", "In our tests on oxides, the gap in r²SCAN with a U missed measured ones by 0.5 eV on average, and was about as often too wide as too narrow.", "r²SCAN+U can choose the wrong magnetic order, or give one to a crystal that really has none."], "caution": "Some of these results are doubtful; see the notes after them.", "values": {"infrared_active_lines": 44, "strongest_line_cm-1": 1003, "its_intensity_km_per_mol": 1274, "total_intensity_km_per_mol": 9985, "highest_polar_longitudinal_frequency_cm-1": 1090, "lines": [{"frequency_cm-1": 111, "symmetry": "B3g", "relative_intensity": null, "raman_active": true, "kinetic_energy": "Fe 65%, O 29%"}, {"frequency_cm-1": 121, "symmetry": "Ag", "relative_intensity": null, "raman_active": true, "kinetic_energy": "Fe 69%, O 27%"}, {"frequency_cm-1": 122, "symmetry": "B3u (∥ a)", "relative_intensity": 2, "raman_active": false, "kinetic_energy": "Fe 84%, O 15%"}, {"frequency_cm-1": 123, "symmetry": "Au", "relative_intensity": null, "raman_active": false, "kinetic_energy": "Fe 87%"}, {"frequency_cm-1": 147, "symmetry": "B2u (∥ b)", "relative_intensity": 0, "raman_active": false, "kinetic_energy": "Fe 83%, O 17%"}, {"frequency_cm-1": 150, "symmetry": "Au", "relative_intensity": null, "raman_active": false, "kinetic_energy": "Fe 72%, O 25%"}, {"frequency_cm-1": 151, "symmetry": "B1g", "relative_intensity": null, "raman_active": true, "kinetic_energy": "Fe 90%"}, {"frequency_cm-1": 159, "symmetry": "B2g", "relative_intensity": null, "raman_active": true, "kinetic_energy": "Fe 92%"}, {"frequency_cm-1": 164, "symmetry": "Ag", "relative_intensity": null, "raman_active": true, "kinetic_energy": "Fe 81%, O 15%"}, {"frequency_cm-1": 172, "symmetry": "B2u (∥ b)", "relative_intensity": 9, "raman_active": false, "kinetic_energy": "Fe 64%, O 32%"}, {"frequency_cm-1": 173, "symmetry": "Au", "relative_intensity": null, "raman_active": false, "kinetic_energy": "Fe 66%, O 34%"}, {"frequency_cm-1": 176, "symmetry": "B2g", "relative_intensity": null, "raman_active": true, "kinetic_energy": "Fe 71%, O 24%"}, {"frequency_cm-1": 178, "symmetry": "B3g", "relative_intensity": null, "raman_active": true, "kinetic_energy": "Fe 85%"}, {"frequency_cm-1": 179, "symmetry": "B1u (∥ c)", "relative_intensity": 0, "raman_active": false, "kinetic_energy": "Fe 93%"}, {"frequency_cm-1": 181, "symmetry": "B3g", "relative_intensity": null, "raman_active": true, "kinetic_energy": "Fe 85%"}, {"frequency_cm-1": 182, "symmetry": "B1g", "relative_intensity": null, "raman_active": true, "kinetic_energy": "Fe 87%"}, {"frequency_cm-1": 201, "symmetry": "B1u (∥ c)", "relative_intensity": 5, "raman_active": false, "kinetic_energy": "Fe 55%, O 39%"}, {"frequency_cm-1": 202, "symmetry": "Ag", "relative_intensity": null, "raman_active": true, "kinetic_energy": "Fe 84%"}, {"frequency_cm-1": 214, "symmetry": "B2u (∥ b)", "relative_intensity": 5, "raman_active": false, "kinetic_energy": "O 74%, Fe 26%"}, {"frequency_cm-1": 216, "symmetry": "B2g", "relative_intensity": null, "raman_active": true, "kinetic_energy": "Fe 94%"}, {"frequency_cm-1": 221, "symmetry": "B1g", "relative_intensity": null, "raman_active": true, "kinetic_energy": "Fe 73%, O 26%"}, {"frequency_cm-1": 228, "symmetry": "B3u (∥ a)", "relative_intensity": 7, "raman_active": false, "kinetic_energy": "Fe 84%"}, {"frequency_cm-1": 230, "symmetry": "B1u (∥ c)", "relative_intensity": 0, "raman_active": false, "kinetic_energy": "Fe 81%, O 18%"}, {"frequency_cm-1": 237, "symmetry": "Ag", "relative_intensity": null, "raman_active": true, "kinetic_energy": "Fe 77%, O 17%"}, {"frequency_cm-1": 241, "symmetry": "Au", "relative_intensity": null, "raman_active": false, "kinetic_energy": "O 51%, Fe 47%"}, {"frequency_cm-1": 242, "symmetry": "B3g", "relative_intensity": null, "raman_active": true, "kinetic_energy": "O 74%, Fe 26%"}, {"frequency_cm-1": 254, "symmetry": "B3u (∥ a)", "relative_intensity": 3, "raman_active": false, "kinetic_energy": "Fe 52%, O 43%"}, {"frequency_cm-1": 259, "symmetry": "B2g", "relative_intensity": null, "raman_active": true, "kinetic_energy": "Fe 49%, O 46%"}, {"frequency_cm-1": 277, "symmetry": "B3u (∥ a)", "relative_intensity": 64, "raman_active": false, "kinetic_energy": "Fe 52%, O 42%"}, {"frequency_cm-1": 279, "symmetry": "B1g", "relative_intensity": null, "raman_active": true, "kinetic_energy": "O 68%, Fe 31%"}, {"frequency_cm-1": 282, "symmetry": "Au", "relative_intensity": null, "raman_active": false, "kinetic_energy": "O 93%", "motion": "turns BO₄ groups"}, {"frequency_cm-1": 290, "symmetry": "Ag", "relative_intensity": null, "raman_active": true, "kinetic_energy": "O 58%, Fe 37%", "motion": "shifts BO₄ groups"}, {"frequency_cm-1": 291, "symmetry": "B1u (∥ c)", "relative_intensity": 0, "raman_active": false, "kinetic_energy": "Fe 50%, O 50%"}, {"frequency_cm-1": 292, "symmetry": "B3u (∥ a)", "relative_intensity": 23, "raman_active": false, "kinetic_energy": "O 65%, Fe 29%"}, {"frequency_cm-1": 293, "symmetry": "B3g", "relative_intensity": null, "raman_active": true, "kinetic_energy": "O 85%, Fe 15%"}, {"frequency_cm-1": 293, "symmetry": "B1g", "relative_intensity": null, "raman_active": true, "kinetic_energy": "O 65%, Fe 32%", "motion": "turns BO₄ groups"}, {"frequency_cm-1": 304, "symmetry": "B2g", "relative_intensity": null, "raman_active": true, "kinetic_energy": "O 65%, Fe 32%"}, {"frequency_cm-1": 306, "symmetry": "B3g", "relative_intensity": null, "raman_active": true, "kinetic_energy": "O 64%, Fe 30%", "motion": "stretches Fe–O"}, {"frequency_cm-1": 307, "symmetry": "B2u (∥ b)", "relative_intensity": 34, "raman_active": false, "kinetic_energy": "Fe 64%, O 36%"}, {"frequency_cm-1": 308, "symmetry": "B1u (∥ c)", "relative_intensity": 58, "raman_active": false, "kinetic_energy": "O 48%, Fe 44%", "motion": "stretches Fe–O"}, {"frequency_cm-1": 312, "symmetry": "Au", "relative_intensity": null, "raman_active": false, "kinetic_energy": "O 61%, Fe 33%"}, {"frequency_cm-1": 315, "symmetry": "B1g", "relative_intensity": null, "raman_active": true, "kinetic_energy": "O 75%, Fe 16%", "motion": "shifts BO₄ groups"}, {"frequency_cm-1": 316, "symmetry": "B2u (∥ b)", "relative_intensity": 61, "raman_active": false, "kinetic_energy": "Fe 68%, O 30%"}, {"frequency_cm-1": 317, "symmetry": "Ag", "relative_intensity": null, "raman_active": true, "kinetic_energy": "O 78%, Fe 21%"}, {"frequency_cm-1": 322, "symmetry": "B3u (∥ a)", "relative_intensity": 14, "raman_active": false, "kinetic_energy": "Fe 56%, O 42%"}, {"frequency_cm-1": 324, "symmetry": "B2u (∥ b)", "relative_intensity": 5, "raman_active": false, "kinetic_energy": "O 91%", "motion": "turns BO₄ groups"}, {"frequency_cm-1": 326, "symmetry": "B2g", "relative_intensity": null, "raman_active": true, "kinetic_energy": "Fe 71%, O 24%"}, {"frequency_cm-1": 331, "symmetry": "Ag", "relative_intensity": null, "raman_active": true, "kinetic_energy": "O 70%, Fe 27%"}, {"frequency_cm-1": 335, "symmetry": "B1u (∥ c)", "relative_intensity": 24, "raman_active": false, "kinetic_energy": "Fe 67%, O 33%"}, {"frequency_cm-1": 342, "symmetry": "Au", "relative_intensity": null, "raman_active": false, "kinetic_energy": "Fe 54%, O 44%"}, {"frequency_cm-1": 353, "symmetry": "B1u (∥ c)", "relative_intensity": 6, "raman_active": false, "kinetic_energy": "O 81%"}, {"frequency_cm-1": 369, "symmetry": "B3u (∥ a)", "relative_intensity": 0, "raman_active": false, "kinetic_energy": "O 59%, Fe 40%", "motion": "stretches Fe–O"}, {"frequency_cm-1": 378, "symmetry": "B2g", "relative_intensity": null, "raman_active": true, "kinetic_energy": "O 86%"}, {"frequency_cm-1": 384, "symmetry": "B3g", "relative_intensity": null, "raman_active": true, "kinetic_energy": "O 65%, Fe 35%", "motion": "stretches Fe–O"}, {"frequency_cm-1": 384, "symmetry": "B1g", "relative_intensity": null, "raman_active": true, "kinetic_energy": "O 91%", "motion": "turns BO₄ groups"}, {"frequency_cm-1": 386, "symmetry": "Au", "relative_intensity": null, "raman_active": false, "kinetic_energy": "O 90%", "motion": "turns BO₄ groups"}, {"frequency_cm-1": 387, "symmetry": "Ag", "relative_intensity": null, "raman_active": true, "kinetic_energy": "Fe 79%, O 20%"}, {"frequency_cm-1": 388, "symmetry": "B2g", "relative_intensity": null, "raman_active": true, "kinetic_energy": "O 78%, Fe 21%", "motion": "turns BO₄ groups"}, {"frequency_cm-1": 401, "symmetry": "Ag", "relative_intensity": null, "raman_active": true, "kinetic_energy": "O 89%", "motion": "stretches Fe–O"}, {"frequency_cm-1": 406, "symmetry": "B2u (∥ b)", "relative_intensity": 7, "raman_active": false, "kinetic_energy": "O 97%", "motion": "turns BO₄ groups"}, {"frequency_cm-1": 409, "symmetry": "B3g", "relative_intensity": null, "raman_active": true, "kinetic_energy": "O 68%, Fe 32%"}, {"frequency_cm-1": 412, "symmetry": "B1u (∥ c)", "relative_intensity": 5, "raman_active": false, "kinetic_energy": "O 92%", "motion": "turns BO₄ groups"}, {"frequency_cm-1": 412, "symmetry": "B1g", "relative_intensity": null, "raman_active": true, "kinetic_energy": "O 61%, Fe 32%", "motion": "stretches Fe–O"}, {"frequency_cm-1": 413, "symmetry": "B3u (∥ a)", "relative_intensity": 4, "raman_active": false, "kinetic_energy": "O 81%, Fe 16%", "motion": "stretches Fe–O"}, {"frequency_cm-1": 430, "symmetry": "B2g", "relative_intensity": null, "raman_active": true, "kinetic_energy": "O 61%, Fe 28%", "motion": "stretches Fe–O"}, {"frequency_cm-1": 454, "symmetry": "B1g", "relative_intensity": null, "raman_active": true, "kinetic_energy": "O 78%, Fe 20%", "motion": "stretches Fe–O"}, {"frequency_cm-1": 455, "symmetry": "B3g", "relative_intensity": null, "raman_active": true, "kinetic_energy": "O 86%", "motion": "stretches Fe–O"}, {"frequency_cm-1": 457, "symmetry": "Ag", "relative_intensity": null, "raman_active": true, "kinetic_energy": "O 93%", "motion": "stretches Fe–O"}, {"frequency_cm-1": 470, "symmetry": "B2g", "relative_intensity": null, "raman_active": true, "kinetic_energy": "O 78%, Fe 17%", "motion": "stretches Fe–O"}, {"frequency_cm-1": 470, "symmetry": "B2u (∥ b)", "relative_intensity": 2, "raman_active": false, "kinetic_energy": "O 87%", "motion": "stretches Fe–O"}, {"frequency_cm-1": 483, "symmetry": "Au", "relative_intensity": null, "raman_active": false, "kinetic_energy": "O 97%", "motion": "bends BO₄ groups"}, {"frequency_cm-1": 488, "symmetry": "B3u (∥ a)", "relative_intensity": 9, "raman_active": false, "kinetic_energy": "O 97%", "motion": "bends BO₄ groups"}, {"frequency_cm-1": 488, "symmetry": "B1u (∥ c)", "relative_intensity": 2, "raman_active": false, "kinetic_energy": "O 97%", "motion": "bends BO₄ groups"}, {"frequency_cm-1": 491, "symmetry": "B1g", "relative_intensity": null, "raman_active": true, "kinetic_energy": "O 98%", "motion": "bends BO₄ groups"}, {"frequency_cm-1": 496, "symmetry": "B2g", "relative_intensity": null, "raman_active": true, "kinetic_energy": "O 95%", "motion": "bends BO₄ groups"}, {"frequency_cm-1": 508, "symmetry": "Ag", "relative_intensity": null, "raman_active": true, "kinetic_energy": "O 96%", "motion": "bends BO₄ groups"}, {"frequency_cm-1": 526, "symmetry": "Au", "relative_intensity": null, "raman_active": false, "kinetic_energy": "O 80%", "motion": "stretches Fe–O"}, {"frequency_cm-1": 527, "symmetry": "B3g", "relative_intensity": null, "raman_active": true, "kinetic_energy": "O 97%", "motion": "bends BO₄ groups"}, {"frequency_cm-1": 528, "symmetry": "B3u (∥ a)", "relative_intensity": 51, "raman_active": false, "kinetic_energy": "O 86%", "motion": "stretches Fe–O"}, {"frequency_cm-1": 530, "symmetry": "B2u (∥ b)", "relative_intensity": 0, "raman_active": false, "kinetic_energy": "O 99%", "motion": "bends BO₄ groups"}, {"frequency_cm-1": 570, "symmetry": "B1u (∥ c)", "relative_intensity": 1, "raman_active": false, "kinetic_energy": "O 91%", "motion": "stretches Fe–O"}, {"frequency_cm-1": 591, "symmetry": "Au", "relative_intensity": null, "raman_active": false, "kinetic_energy": "O 92%", "motion": "stretches Fe–O"}, {"frequency_cm-1": 592, "symmetry": "B2g", "relative_intensity": null, "raman_active": true, "kinetic_energy": "O 98%", "motion": "bends BO₄ groups"}, {"frequency_cm-1": 599, "symmetry": "B2u (∥ b)", "relative_intensity": 62, "raman_active": false, "kinetic_energy": "O 89%", "motion": "stretches Fe–O"}, {"frequency_cm-1": 605, "symmetry": "B1g", "relative_intensity": null, "raman_active": true, "kinetic_energy": "O 98%", "motion": "bends BO₄ groups"}, {"frequency_cm-1": 606, "symmetry": "B3u (∥ a)", "relative_intensity": 0, "raman_active": false, "kinetic_energy": "O 99%", "motion": "bends BO₄ groups"}, {"frequency_cm-1": 615, "symmetry": "Ag", "relative_intensity": null, "raman_active": true, "kinetic_energy": "O 98%", "motion": "bends BO₄ groups"}, {"frequency_cm-1": 615, "symmetry": "Au", "relative_intensity": null, "raman_active": false, "kinetic_energy": "O 96%", "motion": "bends BO₄ groups"}, {"frequency_cm-1": 628, "symmetry": "B3g", "relative_intensity": null, "raman_active": true, "kinetic_energy": "O 96%", "motion": "bends BO₄ groups"}, {"frequency_cm-1": 635, "symmetry": "B1u (∥ c)", "relative_intensity": 7, "raman_active": false, "kinetic_energy": "O 91%", "motion": "stretches Fe–O"}, {"frequency_cm-1": 651, "symmetry": "B2u (∥ b)", "relative_intensity": 7, "raman_active": false, "kinetic_energy": "O 98%", "motion": "bends BO₄ groups"}, {"frequency_cm-1": 661, "symmetry": "B1u (∥ c)", "relative_intensity": 43, "raman_active": false, "kinetic_energy": "O 81%", "motion": "stretches Fe–O"}, {"frequency_cm-1": 697, "symmetry": "B2g", "relative_intensity": null, "raman_active": true, "kinetic_energy": "O 91%", "motion": "stretches Fe–O"}, {"frequency_cm-1": 702, "symmetry": "B1g", "relative_intensity": null, "raman_active": true, "kinetic_energy": "O 86%", "motion": "stretches Fe–O"}, {"frequency_cm-1": 705, "symmetry": "B3u (∥ a)", "relative_intensity": 1, "raman_active": false, "kinetic_energy": "O 89%", "motion": "stretches Fe–O"}, {"frequency_cm-1": 711, "symmetry": "Ag", "relative_intensity": null, "raman_active": true, "kinetic_energy": "O 91%", "motion": "bends BO₄ groups"}, {"frequency_cm-1": 721, "symmetry": "B1u (∥ c)", "relative_intensity": 0, "raman_active": false, "kinetic_energy": "O 90%", "motion": "bends BO₄ groups"}, {"frequency_cm-1": 722, "symmetry": "B3g", "relative_intensity": null, "raman_active": true, "kinetic_energy": "O 92%", "motion": "stretches Fe–O"}, {"frequency_cm-1": 723, "symmetry": "B3u (∥ a)", "relative_intensity": 0, "raman_active": false, "kinetic_energy": "O 90%", "motion": "bends BO₄ groups"}, {"frequency_cm-1": 741, "symmetry": "Ag", "relative_intensity": null, "raman_active": true, "kinetic_energy": "O 95%", "motion": "stretches Fe–O"}, {"frequency_cm-1": 755, "symmetry": "B2g", "relative_intensity": null, "raman_active": true, "kinetic_energy": "O 93%", "motion": "stretches Fe–O"}, {"frequency_cm-1": 797, "symmetry": "Ag", "relative_intensity": null, "raman_active": true, "kinetic_energy": "O 88%", "motion": "stretches B–O"}, {"frequency_cm-1": 798, "symmetry": "B1u (∥ c)", "relative_intensity": 0, "raman_active": false, "kinetic_energy": "O 90%", "motion": "stretches B–O"}, {"frequency_cm-1": 802, "symmetry": "B2u (∥ b)", "relative_intensity": 82, "raman_active": false, "kinetic_energy": "B 84%", "motion": "stretches B–O antisymmetrically"}, {"frequency_cm-1": 806, "symmetry": "B3g", "relative_intensity": null, "raman_active": true, "kinetic_energy": "B 81%, O 17%", "motion": "stretches B–O antisymmetrically"}, {"frequency_cm-1": 812, "symmetry": "B3u (∥ a)", "relative_intensity": 5, "raman_active": false, "kinetic_energy": "O 91%", "motion": "stretches B–O"}, {"frequency_cm-1": 821, "symmetry": "B2g", "relative_intensity": null, "raman_active": true, "kinetic_energy": "O 97%", "motion": "stretches B–O symmetrically"}, {"frequency_cm-1": 832, "symmetry": "Ag", "relative_intensity": null, "raman_active": true, "kinetic_energy": "B 70%, O 28%", "motion": "stretches B–O antisymmetrically"}, {"frequency_cm-1": 839, "symmetry": "B3u (∥ a)", "relative_intensity": 73, "raman_active": false, "kinetic_energy": "B 68%, O 30%", "motion": "stretches B–O antisymmetrically"}, {"frequency_cm-1": 866, "symmetry": "Au", "relative_intensity": null, "raman_active": false, "kinetic_energy": "B 72%, O 25%", "motion": "stretches B–O antisymmetrically"}, {"frequency_cm-1": 875, "symmetry": "B1u (∥ c)", "relative_intensity": 2, "raman_active": false, "kinetic_energy": "B 61%, O 35%", "motion": "stretches B–O antisymmetrically"}, {"frequency_cm-1": 890, "symmetry": "B1g", "relative_intensity": null, "raman_active": true, "kinetic_energy": "B 67%, O 30%", "motion": "stretches B–O antisymmetrically"}, {"frequency_cm-1": 907, "symmetry": "B2g", "relative_intensity": null, "raman_active": true, "kinetic_energy": "B 68%, O 29%", "motion": "stretches B–O antisymmetrically"}, {"frequency_cm-1": 1002, "symmetry": "Ag", "relative_intensity": null, "raman_active": true, "kinetic_energy": "B 78%, O 21%", "motion": "stretches B–O antisymmetrically"}, {"frequency_cm-1": 1003, "symmetry": "B1u (∥ c)", "relative_intensity": 100, "raman_active": false, "kinetic_energy": "B 78%, O 22%", "motion": "stretches B–O antisymmetrically"}, {"frequency_cm-1": 1009, "symmetry": "B2g", "relative_intensity": null, "raman_active": true, "kinetic_energy": "B 78%, O 21%", "motion": "stretches B–O antisymmetrically"}, {"frequency_cm-1": 1009, "symmetry": "B3u (∥ a)", "relative_intensity": 0, "raman_active": false, "kinetic_energy": "B 78%, O 21%", "motion": "stretches B–O antisymmetrically"}]}, "structure": {"cell": {"a": 10.06, "b": 8.549, "c": 4.474}, "sites": [["Fe", "4c", 0.0874, 0.25, 0.0256], ["Fe", "8d", 0.1288, 0.5646, 0.5195], ["B", "4c", 0.2827, 0.25, 0.5894], ["O", "4c", 0.2814, 0.25, 0.2684], ["O", "4c", 0.4189, 0.25, 0.7249], ["O", "8d", 0.0348, 0.0824, 0.2656], ["O", "8d", 0.2148, 0.1119, 0.7342]], "relaxed_in": "r²SCAN+U (U = 2.5 eV on Fe)", "starting_structure": "a measured one from the Crystallography Open Database"}, "ground_state": {"method": "r²SCAN+U", "program": "dft", "energy_above_hull_meV_per_atom": 3, "magnetic_order": "antiferromagnetic"}, "notes_on_the_results": {"notes": ["The second strongest line, at 802 cm⁻¹, is 82% as strong as the strongest, so a small error could make them change places.", "The Born charges, as means over directions and each element's atoms, are 3.71 for Fe, 2.51 for B and −2.27 for O. A line's dipole needn't follow from the mean Born charges, since their principal values run from −3.20 to −1.12 for O."]}, "run_times": {"this_property": ["r²SCAN+U finite-difference Γ-point phonons with their ground state (40 atoms, 40 k-points, spin-polarised): 58 min on 16 vCPUs (AMD EPYC).", "r²SCAN+U single point with Berry-phase polarisation, 35 runs (40 atoms, 84 k-points, spin-polarised): 3.6 to 9.7 min each on 16 vCPUs (AMD EPYC), summing to 4.0 h.", "HSE06 single point (40 atoms, 12 k-points, spin-polarised): 54 s on 16 vCPUs (AMD EPYC).", "HSE06 DFPT permittivity and Born charges with their ground state (40 atoms, 12 k-points, spin-polarised): 23 min on 32 vCPUs (AMD EPYC).", "Together these used 93 vCPU-hours."]}}